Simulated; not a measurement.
{"formula": "C7H5FN3S4", "space_group": "P-42_1m", "property": "electric field gradients and quadrupole couplings", "method": {"name": "r²SCAN+rVV10", "program": "dft", "known_error": "In our tests on 74 crystals, none a known magnet or with a U, 83 quadrupole couplings lay typically 10% from the measured ones, but small ones can be far off, and in four salts with nearly degenerate d orbitals Fe's Mössbauer splittings were mostly 1.6 to 3 times too large."}, "notes": ["The gradients are for atoms at rest. Vzz is the tensor's principal value of largest size. A coupling is the size of eQVzz/h, for the isotope's tabulated quadrupole moment Q (Stone, IAEA, INDC(NDS)-0833, 2021). A site's number counts its element's sites in the structure's order.", "The gradients are those of the magnetic state, whose order, uneven filling of the orbitals or slight distortion can give a site a gradient or an asymmetry that the structure's symmetry forbids. Where it makes a site's atoms differ, the largest is given. An NQR line leaves out the hyperfine field of that order, which would split it.", "Our tests had no ²H, and no ¹⁴N in a molecule. Where water or a CH₃, NH₃ or NH₄ group turns, a measured coupling is an average, and can be far smaller.", "The remaining notes are on the crystal's structure and ground state.", "r²SCAN+rVV10 can choose the wrong magnetic order, or give one to a crystal that really has none."], "caution": "Some of these results are doubtful; see the notes after them.", "structure": {"cell": {"a": 15.644, "c": 3.964}, "sites": [["C", "4e", 0.1274, 0.6274, 0.023], ["C", "4e", 0.1865, 0.6865, 0.8279], ["C", "4e", 0.346, 0.846, 0.4259], ["C", "8f", 0.126, 0.2652, 0.6607], ["C", "8f", 0.1808, 0.2104, 0.8526], ["H", "4e", 0.0899, 0.5899, 0.8439], ["H", "8f", 0.083, 0.6637, 0.1797], ["H", "8f", 0.1492, 0.7298, 0.6708], ["N", "4e", 0.2408, 0.7408, 0.0411], ["N", "8f", 0.1321, 0.8422, 0.0767], ["S", "8f", 0.0295, 0.2208, 0.543], ["S", "8f", 0.0645, 0.1021, 0.7715], ["F", "4e", 0.3972, 0.8972, 0.6082]], "relaxed_in": "r²SCAN+rVV10", "starting_structure": "a measured one from the Crystallography Open Database"}, "values": {"sites": {"C1": {"Vzz_1e21_V_per_m2": 0.83, "asymmetry": 0.18}, "C2": {"Vzz_1e21_V_per_m2": 3.87, "asymmetry": 0.29}, "C3": {"Vzz_1e21_V_per_m2": 4.13, "asymmetry": 0.49}, "C4": {"Vzz_1e21_V_per_m2": 1.39, "asymmetry": 0.57}, "C5": {"Vzz_1e21_V_per_m2": -1.27, "asymmetry": 0.47}, "H1": {"Vzz_1e21_V_per_m2": 2.8, "asymmetry": 0.03, "isotope": "2H", "quadrupole_coupling_size_MHz": 0.194, "highest_NQR_line_MHz": 0.147}, "H2": {"Vzz_1e21_V_per_m2": 2.81, "asymmetry": 0.02, "isotope": "2H", "quadrupole_coupling_size_MHz": 0.194, "highest_NQR_line_MHz": 0.147}, "H3": {"Vzz_1e21_V_per_m2": 2.7, "asymmetry": 0.08, "isotope": "2H", "quadrupole_coupling_size_MHz": 0.187, "highest_NQR_line_MHz": 0.144}, "N1": {"Vzz_1e21_V_per_m2": -8.58, "asymmetry": 0.13, "Vzz_axis": "at 89° to its shortest bond (to C)", "isotope": "14N", "quadrupole_coupling_size_MHz": 4.24, "highest_NQR_line_MHz": 3.32}, "N2": {"Vzz_1e21_V_per_m2": 6.77, "asymmetry": 0.58, "Vzz_axis": "at 44° to its shortest bond (to C)", "isotope": "14N", "quadrupole_coupling_size_MHz": 3.35, "highest_NQR_line_MHz": 3.0}, "S1": {"Vzz_1e21_V_per_m2": -22.3, "asymmetry": 0.73, "isotope": "33S", "quadrupole_coupling_size_MHz": 37.5, "highest_NQR_line_MHz": 20.3}, "S2": {"Vzz_1e21_V_per_m2": -28.4, "asymmetry": 0.84, "isotope": "33S", "quadrupole_coupling_size_MHz": 47.7, "highest_NQR_line_MHz": 26.5}, "F": {"Vzz_1e21_V_per_m2": 27.8, "asymmetry": 0.16}}}, "ground_state": {"method": "r²SCAN+rVV10", "program": "dft", "energy_above_hull_meV_per_atom": 313, "magnetic_order": "ferromagnetic", "kind_of_order_is_decided_in_this_method": false}, "notes_on_the_results": {"notes": ["By Löwdin's projections, N1's p orbital along the axis of Vzz holds 1.56 electrons, and the two across it 1.17 each on average; N2's p orbital along the axis of Vzz holds 1.10 electrons, and the two across it 1.45 each on average. These counts move charge from anions to cations, so they compare only between sites with like neighbours, and to about 0.03 electron. In our tests such counts followed large changes of a gradient, but not always those of about 10%.", "Where the asymmetry is near 1, Vzz's sign and axis say little.", "The remaining notes are on the crystal's structure and ground state.", "Its volume ends 6% smaller than in the measured structure from which it began. The calculation leaves out thermal and zero-point expansion.", "The magnetic order is undecided, since a rougher run with opposed spins, which are slight within the atomic spheres, ended near or below parallel spins and wasn't followed up.", "In r²SCAN+rVV10, a gap as narrow as this crystal's is often half the real one, or less."]}, "run_times": {"this_property": ["r²SCAN+rVV10 single point with electric field gradients (80 atoms, 40 k-points, spin-polarised): 2.5 min on 16 vCPUs (Intel Xeon).", "r²SCAN+rVV10 single point (80 atoms, 40 k-points, spin-polarised): 2.4 min on 16 vCPUs (Intel Xeon).", "Together these used 79 vCPU-minutes."]}}